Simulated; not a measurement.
{"material": "amorphous Nb₀.₆Hf₀.₄O₁.₄N₀.₆ on 4H-SiC", "family": "amorphous insulators on GaN and silicon carbide", "design": {"channel": "4H-SiC", "host": "Nb", "guest": "Hf", "share": 0.4, "nitrogen": 0.3}, "what": "one cell of amorphous Nb₀.₆Hf₀.₄O₁.₄N₀.₆", "formula": "Hf14Nb21N21O49", "method": "Quenched from the melt with the learned potential PET-MAD, which also gave the vibrations, and relaxed with its cell in r²SCAN (our DFT code). The gap with vibrations is from one snapshot, so its difference from the gap at rest is noisy. A gap is at Γ. It passes over one filled level for every 20 anions, and up to as many empty ones that are spread over fewer than ten atoms. The number of empty levels that are passed over is 0 in r²SCAN, 0 in HSE06, and in dielectric-dependent PBE0 0 at rest and 1 in the snapshot. So those four gaps may not all end on the same level. With no empty level passed over in each, and the same filled ones, the gaps would be 2.82, 3.63, 3.89 and 3.52 eV. Our DFT code is version 0.2.0, and VASP is version 6.6.1, in our patched build r10. PET-MAD gives forces in two ways, as the gradient of its energy and by a quicker direct prediction, which needn't agree with it. This cell was quenched with the gradient, and the glasses in the method's own check against measurements with the direct forces. The optical permittivity is from r²SCAN in VASP.", "check_against_measurements": {"summary": "Barriers for holes were compared with 18 photoemission values from three groups, mostly of simple oxides on GaN. A change of insulator within one group's values was 0.63 eV off, against 1.03 eV for predicting no change, but among the metal oxides alone it was hardly better than predicting no change. Barriers for electrons failed the same check (1.6 eV off, no better than no change), and oxynitrides, the interface's own dipole and the other properties are unchecked.", "properties": {"barrier for holes": {"bar": "missed, with an error in a change of 0.63 eV, where 0.5 was allowed and predicting no change gives 1.03", "least_change_taken_as_resolved": "0.65 eV"}}, "failed": {"barrier for electrons": "an error in a change of 1.63 eV, against a bar of 0.50 and 1.60 for predicting no change"}}, "known_limit": "Against 12 measured cases on GaN and SiC, ten of this method's conduction edges were within about 0.8 eV, as often high as low. MgO's was about 3 eV too low, and that of an oxide of Al and Ti 1.5 eV too high. So a change in the barrier for electrons between insulators was no better than predicting none.", "caveats": ["By our own rule, a cell is partly crystallised if its cations' strongest Bragg peak is over half a perfect crystal's. Glassy ones have 0.15 to 0.4 of it, and some lie between.", "The hybrid's gaps of these glasses can miss those of real films by about 2 eV either way. Silica's is 9.9 eV against a measured 8.9 (Afanas'ev and Stesmans, 2000), and MgO's barriers on GaN are 2.3 eV for holes and 0.1 for electrons, against a measured 1.2 and 2.8 (Supardan and colleagues, 2019)."], "quench_ps": 13.8, "partly_crystallised": false, "density_g_cm3": 6.178, "optical_permittivity_zz": 5.337, "gap_ev": {"r2scan": 2.823, "hse06": 3.625, "dielectric_dependent_pbe0": 3.894, "dielectric_dependent_pbe0_with_vibrations": 3.669}, "cations": {"Hf": {"anions_around": 6.214, "median_bond_angstrom": 2.135}, "Nb": {"anions_around": 5.238, "median_bond_angstrom": 1.97}}, "largest_force_left_ev_angstrom": 0.048, "structure_from_learned_potential": {"lattice_angstrom": [[11.461, 0.0, 0.0], [0.0, 11.461, 0.0], [0.0, 0.0, 11.461]], "sites_fractional": [["Hf", 0.3172, 0.7867, 0.1192], ["O", 0.6371, 0.5418, 0.1182], ["O", 0.3605, 0.3318, 0.2778], ["Hf", 0.4713, 0.2324, 0.5411], ["O", 0.4215, 0.6328, 0.1364], ["O", 0.2985, 0.6218, 0.7109], ["N", 0.9382, 0.7973, 0.2642], ["O", 0.9114, 0.9699, 0.7577], ["N", 0.2616, 0.5142, 0.4169], ["O", 0.5418, 0.1918, 0.3818], ["O", 0.3151, 0.3097, 0.5036], ["O", 0.7624, 0.3063, 0.753], ["N", 0.4448, 0.6053, 0.534], ["N", 0.554, 0.9612, 0.2977], ["Nb", 0.2432, 0.8683, 0.8779], ["Hf", 0.3123, 0.4756, 0.5968], ["Nb", 0.5876, 0.6957, 0.1716], ["O", 0.8965, 0.3386, 0.1944], ["Hf", 0.6941, 0.0999, 0.3266], ["Nb", 0.5397, 0.3169, 0.2633], ["N", 0.1728, 0.6876, 0.1988], ["Hf", 0.8275, 0.2276, 0.5927], ["Nb", 0.8034, 0.9565, 0.6145], ["O", 0.3662, 0.0772, 0.458], ["O", 0.0971, 0.9352, 0.8351], ["O", 0.3258, 0.2016, 0.9517], ["O", 0.0256, 0.2917, 0.9364], ["Nb", 0.5846, 0.5792, 0.4533], ["N", 0.713, 0.0921, 0.6937], ["N", 0.2796, 0.3923, 0.7794], ["N", 0.9943, 0.8712, 0.0489], ["O", 0.7241, 0.5358, 0.8103], ["Nb", 0.9013, 0.2603, 0.0283], ["Hf", 0.8681, 0.7142, 0.421], ["N", 0.3059, 0.8953, 0.2581], ["Nb", 0.1444, 0.5912, 0.3368], ["O", 0.9771, 0.2333, 0.7], ["N", 0.2952, 0.4472, 0.0369], ["N", 0.7688, 0.005, 0.1916], ["Nb", 0.2134, 0.3448, 0.3669], ["Hf", 0.6497, 0.9376, 0.0668], ["O", 0.7749, 0.9093, 0.9479], ["Hf", 0.0939, 0.3494, 0.7724], ["Nb", 0.9745, 0.4957, 0.5817], ["Nb", 0.9277, 0.9614, 0.1921], ["Nb", 0.3915, 0.0208, 0.2962], ["O", 0.5049, 0.8271, 0.0889], ["Nb", 0.7386, 0.6667, 0.7025], ["N", 0.449, 0.8613, 0.5333], ["N", 0.1264, 0.4442, 0.6072], ["Nb", 0.3575, 0.2474, 0.8032], ["Nb", 0.0162, 0.7259, 0.1347], ["Hf", 0.0557, 0.0712, 0.7024], ["Nb", 0.6641, 0.1541, 0.8372], ["O", 0.6457, 0.2879, 0.5745], ["O", 0.6936, 0.9822, 0.4757], ["O", 0.59, 0.0481, 0.9405], ["O", 0.6642, 0.5306, 0.6013], ["O", 0.7976, 0.5841, 0.3186], ["N", 0.8815, 0.7083, 0.8346], ["O", 0.8885, 0.3795, 0.5152], ["O", 0.1794, 0.0022, 0.6004], ["O", 0.0227, 0.6241, 0.4516], ["N", 0.3446, 0.8694, 0.7379], ["O", 0.0861, 0.5104, 0.8815], ["N", 0.4115, 0.1281, 0.6792], ["N", 0.5436, 0.2833, 0.8212], ["O", 0.9231, 0.0751, 0.5725], ["Nb", 0.3414, 0.9925, 0.6092], ["N", 0.5557, 0.7111, 0.3323], ["O", 0.4903, 0.3378, 0.0987], ["O", 0.8282, 0.188, 0.3994], ["O", 0.6735, 0.2378, 0.2117], ["O", 0.7971, 0.1699, 0.9428], ["O", 0.0907, 0.2548, 0.4285], ["O", 0.001, 0.0369, 0.3145], ["O", 0.8194, 0.4106, 0.9971], ["O", 0.3907, 0.1292, 0.1743], ["O", 0.162, 0.2521, 0.2174], ["O", 0.09, 0.4498, 0.2881], ["O", 0.868, 0.6392, 0.5981], ["O", 0.5644, 0.7033, 0.7275], ["O", 0.716, 0.7801, 0.1301], ["Hf", 0.9046, 0.539, 0.8991], ["Nb", 0.6313, 0.3937, 0.7179], ["O", 0.4663, 0.3868, 0.6369], ["N", 0.5781, 0.4459, 0.3505], ["O", 0.7369, 0.8348, 0.7039], ["N", 0.2361, 0.7215, 0.9497], ["Hf", 0.9832, 0.2112, 0.2985], ["O", 0.1834, 0.1853, 0.7644], ["Nb", 0.4503, 0.4946, 0.0433], ["Hf", 0.8103, 0.4949, 0.1684], ["Nb", 0.4251, 0.7301, 0.6581], ["Hf", 0.2568, 0.5509, 0.8827], ["N", 0.9232, 0.5983, 0.0784], ["O", 0.9359, 0.4589, 0.7391], ["O", 0.302, 0.9333, 0.0107], ["O", 0.6927, 0.7286, 0.4949], ["Hf", 0.3041, 0.271, 0.1128], ["O", 0.962, 0.1358, 0.1247], ["O", 0.8886, 0.8604, 0.5109], ["Nb", 0.5781, 0.8569, 0.4277], ["Nb", 0.9154, 0.8609, 0.888], ["O", 0.447, 0.5515, 0.8953]]}, "structure_after_r2scan": {"lattice_angstrom": [[11.345, -0.06, 0.407], [-0.06, 11.516, 0.075], [0.407, 0.075, 11.387]], "sites_fractional": [["Hf", 0.3236, 0.7906, 0.1151], ["O", 0.6408, 0.5376, 0.1247], ["O", 0.3682, 0.3223, 0.2786], ["Hf", 0.4715, 0.2373, 0.5365], ["O", 0.4256, 0.6323, 0.1204], ["O", 0.2933, 0.6205, 0.7136], ["N", 0.9387, 0.797, 0.2609], ["O", 0.9102, 0.9578, 0.7477], ["N", 0.2736, 0.5159, 0.4104], ["O", 0.5464, 0.1943, 0.3736], ["O", 0.313, 0.3124, 0.5082], ["O", 0.7535, 0.3103, 0.7533], ["N", 0.4499, 0.6104, 0.5345], ["N", 0.5636, 0.9625, 0.2847], ["Nb", 0.2318, 0.8684, 0.883], ["Hf", 0.3137, 0.4797, 0.593], ["Nb", 0.5872, 0.6913, 0.1679], ["O", 0.9071, 0.3404, 0.2007], ["Hf", 0.7027, 0.1048, 0.3294], ["Nb", 0.5499, 0.3198, 0.2541], ["N", 0.1764, 0.6873, 0.1978], ["Hf", 0.8261, 0.2277, 0.5938], ["Nb", 0.7986, 0.9545, 0.6142], ["O", 0.3684, 0.0766, 0.452], ["O", 0.0907, 0.9414, 0.8326], ["O", 0.3068, 0.1943, 0.951], ["O", 0.0149, 0.2973, 0.9348], ["Nb", 0.5957, 0.5794, 0.4487], ["N", 0.7116, 0.0904, 0.7006], ["N", 0.2712, 0.392, 0.7775], ["N", 0.0062, 0.8682, 0.042], ["O", 0.711, 0.535, 0.8224], ["Nb", 0.8909, 0.2608, 0.0363], ["Hf", 0.8712, 0.7186, 0.422], ["N", 0.3113, 0.8918, 0.2606], ["Nb", 0.1529, 0.5888, 0.3366], ["O", 0.9717, 0.2328, 0.699], ["N", 0.2995, 0.4431, 0.0394], ["N", 0.7795, 0.0066, 0.196], ["Nb", 0.2186, 0.3448, 0.3718], ["Hf", 0.6498, 0.9427, 0.0828], ["O", 0.7816, 0.9215, 0.956], ["Hf", 0.0854, 0.3515, 0.7682], ["Nb", 0.9699, 0.5003, 0.586], ["Nb", 0.9379, 0.9629, 0.1864], ["Nb", 0.3968, 0.0185, 0.2917], ["O", 0.5085, 0.8272, 0.0884], ["Nb", 0.7286, 0.6622, 0.7148], ["N", 0.4476, 0.861, 0.5296], ["N", 0.1232, 0.4503, 0.6025], ["Nb", 0.3394, 0.2433, 0.7989], ["Nb", 0.0221, 0.7242, 0.1317], ["Hf", 0.0488, 0.0709, 0.6956], ["Nb", 0.6585, 0.1565, 0.8451], ["O", 0.644, 0.2843, 0.5764], ["O", 0.6914, 0.9834, 0.4741], ["O", 0.5888, 0.0503, 0.9564], ["O", 0.6609, 0.5364, 0.6056], ["O", 0.7876, 0.5819, 0.3357], ["N", 0.8752, 0.7079, 0.8446], ["O", 0.8883, 0.384, 0.5203], ["O", 0.1783, 0.0013, 0.5944], ["O", 0.0238, 0.6263, 0.4507], ["N", 0.335, 0.8694, 0.7377], ["O", 0.0818, 0.5127, 0.8822], ["N", 0.4076, 0.1283, 0.6733], ["N", 0.5302, 0.2781, 0.8226], ["O", 0.9212, 0.0757, 0.5696], ["Nb", 0.3399, 0.9915, 0.607], ["N", 0.5507, 0.7078, 0.3302], ["O", 0.4993, 0.3375, 0.0898], ["O", 0.8324, 0.1907, 0.4002], ["O", 0.6905, 0.2437, 0.2025], ["O", 0.79, 0.1781, 0.9457], ["O", 0.093, 0.2497, 0.4319], ["O", 0.0133, 0.0352, 0.3053], ["O", 0.8133, 0.4134, 0.0132], ["O", 0.4008, 0.1236, 0.1653], ["O", 0.1696, 0.2505, 0.2182], ["O", 0.098, 0.4462, 0.2939], ["O", 0.8623, 0.6434, 0.6039], ["O", 0.5548, 0.7041, 0.7331], ["O", 0.7177, 0.7814, 0.1298], ["Hf", 0.9011, 0.5418, 0.909], ["Nb", 0.6193, 0.3913, 0.7215], ["O", 0.4636, 0.3878, 0.634], ["N", 0.5792, 0.4409, 0.3548], ["O", 0.7323, 0.8306, 0.7071], ["N", 0.2325, 0.7187, 0.9508], ["Hf", 0.9964, 0.2098, 0.2943], ["O", 0.1761, 0.1863, 0.7591], ["Nb", 0.4561, 0.4917, 0.031], ["Hf", 0.8118, 0.4894, 0.1845], ["Nb", 0.4209, 0.7297, 0.6589], ["Hf", 0.2536, 0.5461, 0.8867], ["N", 0.9275, 0.5939, 0.0894], ["O", 0.9294, 0.4607, 0.7472], ["O", 0.3015, 0.9324, 0.0069], ["O", 0.6923, 0.7391, 0.4836], ["Hf", 0.3149, 0.2652, 0.1097], ["O", 0.9678, 0.1395, 0.1203], ["O", 0.8919, 0.8632, 0.5075], ["Nb", 0.5803, 0.8564, 0.4186], ["Nb", 0.9165, 0.8604, 0.8882], ["O", 0.4525, 0.5383, 0.8783]]}, "run_times": ["r²SCAN and HSE06 on the channel's crystal in our DFT code (8 atoms): 8 s on 16 vCPUs (Intel Xeon).", "melt and quench of the insulator on the channel with PET-MAD, 10 runs (274 atoms): 1,014 to 1,806 s each on 16 vCPUs (AMD EPYC, Intel Xeon).", "r²SCAN relaxation of the stack in our DFT code, 10 runs (370 atoms): 288 to 657 s each on 16 vCPUs (AMD EPYC, Intel Xeon).", "melt, quench and vibrations of the glass with PET-MAD, on its energy's gradient, 6 runs (105 atoms): 4,438 to 4,588 s each on 4 vCPUs (AMD EPYC).", "r²SCAN relaxation of the glass in our DFT code, 6 runs (105 atoms): 163 to 888 s each on 16 vCPUs (AMD EPYC, Intel Xeon).", "levels of the glass in our DFT code, once with HSE06 and twice with dielectric-dependent PBE0, 6 runs (105 atoms): 333 to 577 s each on 16 vCPUs (AMD EPYC, Intel Xeon)."]}